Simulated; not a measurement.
{"formula": "Ag2SnTe2Se", "space_group": "Cmc2_1", "property": "point defect", "of": {"defect": "Se vacancy"}, "method": {"name": "DD-RSH-CAM supercell at one k-point, with the atoms held where r²SCAN+rVV10 left them after a search in PBEsol, and corrected for its size", "program": "VASP 6.6.1, with our DFT code for the band gap and the permittivities, and pydefect 0.10.1 for the correction", "known_error": "Seven anion vacancies' levels were 0.2 eV from measured ones on average."}, "notes": ["Those differ slightly, which adds to the error of any difference between the runs, and can by itself fail a check.", "Charges from +2 to −2 were calculated, in a supercell of 48 atoms whose images lie 10.5 Å apart. There, at one mean-value k-point, away from Γ, VASP relaxed twelve defect structures with PBEsol, and then, with r²SCAN+rVV10, the best at each charge that the defect held. A relaxation stops, often at its first step in the second functional, once it is predicted to gain under 4 meV more in the first or 8 meV in the second, and that gain is counted. One that runs out of steps may have up to 50 meV left. The size correction (after Kumagai and Oba) uses a static permittivity of 12.0 to 14.3 by axis, from our DFT code's perturbation theory with r²SCAN. That functional gives this crystal a direct gap of only 0.20 eV, so the permittivity is a rough one, from a coarse k-mesh that avoids the points of high symmetry.", "The remaining notes are on the crystal's structure and ground state.", "The ground state's two gaps alone don't show whether spin–orbit coupling has inverted the bands.", "r²SCAN+rVV10 puts Cu's and Ag's filled d levels too high, so such a compound's gap is typically 0.6 to 1.1 eV too narrow, and can close."], "caution": "Some of these results are doubtful; see the notes after them.", "values": {"host_band_gap_eV": 0.67, "stable_charges": [0, -1, -2], "transition_levels": [{"charges": "0/-1", "above_valence_band_eV": null, "below_conduction_band_eV": null}, {"charges": "-1/-2", "above_valence_band_eV": null, "below_conduction_band_eV": null}]}, "structure": {"cell": {"a": 13.449, "b": 7.629, "c": 7.246}, "sites": [["Ag", "8b", 0.1559, 0.1683, 0], ["Sn", "4a", 0, 0.3402, 0.494], ["Te", "8b", 0.1681, 0.1746, 0.379], ["Se", "4a", 0, 0.3385, 0.8631]], "relaxed_in": "r²SCAN+rVV10", "starting_structure": "a calculated one from the Alexandria database"}, "ground_state": {"method": "r²SCAN+rVV10", "program": "our DFT code", "energy_above_hull_meV_per_atom": 58, "magnetic_order": "none"}, "notes_on_the_results": {"notes": ["VASP then ran DD-RSH-CAM on three of the defect's structures and on the perfect cell, with the atoms held. Those are the states that were stable in r²SCAN or might become so, and the hybrid hasn't tested any other charge. The valence-band top is the perfect cell's highest level, moved by r²SCAN's step from its k-point to the true top, and the gap of 0.7 eV is DD-RSH-CAM's by our DFT code. These values leave out spin–orbit coupling, which narrows the ground state's gap by 0.09 eV. DD-RSH-CAM's share of exact exchange falls from 100% at short range to 8% at long range, which is the inverse of the crystal's electronic permittivity, and is half way between at 0.4 Å.", "A carrier is widely spread in the hybrid. In so small a cell its exchange with itself and the size correction then make its level too deep, so that isn't settled. In our tests such acceptors came out 0.15 to 0.35 eV deeper than measured.", "As the Fermi level rises through the gap, the defect's charge goes from 0 to −1, then −2. (0/−1) isn't settled, and came out 0.30 eV above the valence-band top and 0.37 eV below the conduction-band bottom. (−1/−2) isn't settled, and came out 0.49 eV above the valence-band top and 0.18 eV below the conduction-band bottom. No positive state was found to be stable in the gap.", "Counting from the valence-band top, the study from r²SCAN+rVV10's energies, in HSE06's gap of 0.5 eV, has (0/−1) at 0.11 eV; (−1/−2) at 0.22 eV. That puts (0/−1) 0.43 eV and (−1/−2) 0.32 eV below HSE06's conduction-band bottom.", "At a charge of 0, its 2 nearest Sn (at first 2.63 to 2.67 Å away) move about 0.5 Å inwards, and its 2 nearest Ag (at first 2.66 Å away) move about 0.6 Å outwards. At a charge of −1, with one unpaired electron and 68% of the atoms' spin on two Sn, four Te and one Se, its 2 nearest Sn (at first 2.63 to 2.67 Å away) move about 0.55 Å inwards, and its 2 nearest Ag (at first 2.66 Å away) move about 0.6 Å outwards. At a charge of −2, its 2 nearest Sn (at first 2.63 to 2.67 Å away) move by 0.5 to 0.8 Å inwards, and its 2 nearest Ag (at first 2.66 Å away) move about 0.5 Å outwards.", "At a charge of 0 a carrier has a wide orbital, which in so small a cell gains up to 0.13 eV too much by exchange with itself, so it may be bound that much less.", "That near the conduction-band bottom, and at so high a charge, (−1/−2) may not lie in the gap at all, given the error of the correction for the cell's size."]}, "run_times": {"this_property": ["Our DFT code, r²SCAN DFPT permittivity and Born charges with their ground state (12 atoms, 5×5×5 k-mesh, 576-point k-mesh for the density and further k-points of its own for the field's response): 3.0 min on 16 vCPUs (AMD EPYC).", "Our DFT code, RPA@r²SCAN dielectric matrix at one q-point with its ground state (12 atoms, 2 k-points, 1,551 empty bands, 150 eV screening cutoff): 53 s on 16 vCPUs (AMD EPYC).", "Our DFT code, DD-RSH-CAM single point, 2 runs (12 atoms, 48 k-points): 4.8 to 6.0 min each on 16 vCPUs (AMD EPYC).", "Our DFT code, DD-RSH-CAM's screened stand-in single point with band energies, 2 runs (12 atoms, 48 k-points): 4.7 min (bands at 2 k-points) and 6.0 min (bands at 4 k-points) on 16 vCPUs (AMD EPYC).", "Our DFT code, r²SCAN single point, 2 runs (12 atoms): 32 s (36 k-points) and 43 s (5×5×5 k-mesh) on 4 vCPUs (Intel Xeon).", "Our DFT code, r²SCAN single point with band energies, 2 runs (12 atoms, 72 k-points): 37 s (bands at 11 k-points) and 3.5 min (bands at 76 k-points) on 4 vCPUs.", "Our DFT code, HSE06 single point with band energies, 2 runs (12 atoms, 48 k-points): 4.6 min (bands at 2 k-points) and 5.1 min (bands at 4 k-points) on 16 vCPUs (AMD EPYC).", "Our DFT code, HSE06 single point (12 atoms, 48 k-points): 3.4 min on 16 vCPUs (AMD EPYC).", "Our DFT code, r²SCAN single point with band energies (12 atoms, 64 k-points, bands at 4 k-points): 21 s on 4 vCPUs (AMD EPYC).", "Our DFT code, r²SCAN DFPT permittivity and Born charges with their ground state (12 atoms, 3×3×3 k-mesh): 3.4 min on 16 vCPUs (AMD EPYC).", "Our DFT code, r²SCAN DFPT Γ-point phonons with their ground state (12 atoms, 3×3×3 k-mesh): 40 min on 16 vCPUs (AMD EPYC).", "pydefect, finite-size charge corrections, 13 runs: 2 to 3 s each on 4 vCPUs (AMD EPYC), summing to 27 s.", "Its runs, timed or not, include those on the perfect crystal, and the semilocal search for the defect's structures."]}}